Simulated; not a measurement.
{"formula": "BiSBr", "space_group": "Pnma", "property": "relaxed structure and ground state", "method": {"name": "PBE", "program": "VASP 6.6.1", "in_general": "The crystal is relaxed with density functional theory in VASP, a plane-wave PAW code, using PBE, a GGA functional, with spin. DFT starts from a learned potential's guess (PET-MAD or PET-OMat) where that lies near the starting structure, and from the starting structure too where the guess goes far. A few collinear magnetic orders are tried wherever a moment survives, and the relaxation keeps the starting symmetry unless such an order lowers it. All this is at 0 K, for perfectly ordered crystals, without zero-point energy, spin–orbit coupling, a Hubbard U or long-range dispersion forces. VASP gives the energies, forces and stresses, and our own optimiser moves the atoms and the cell, with the stress corrected for the finite cutoff.", "caveats": ["Spin–orbit coupling, which is left out, may narrow this gap. In our tests on 266 insulators with bismuth, pooled over methods from PBE and r²SCAN to hybrids and G₀W₀, it took 0.45 eV off the gap in the median, and up to 1.7."]}, "values": {"volume_Å3_per_atom": 32.09, "density_g_per_cm3": 5.54, "formation_energy_eV_per_atom": -0.548, "band_gap_eV": 1.84, "least_direct_gap_eV": 1.86, "magnetic_order": "none"}, "structure": {"cell": {"a": 8.181, "b": 4.067, "c": 11.574}, "sites": [["Bi", "4c", 0.1085, 0.25, 0.1248], ["S", "4c", 0.3194, 0.25, 0.4729], ["Br", "4c", 0.0486, 0.25, 0.7132]], "relaxed_in": "PBE", "starting_structure": "a calculated one from the Materials Project", "before_relaxation": {"space_group": "Pnma", "cell": {"a": 8.39, "b": 4.085, "c": 10.011}, "sites": [["Bi", "4c", 0.128, 0.25, 0.1326], ["S", "4c", 0.3347, 0.25, 0.4524], ["Br", "4c", 0.0126, 0.25, 0.6789]]}}, "notes_on_the_results": {"notes": ["Relaxed BiSBr: space group Pnma, 12 atoms in the primitive cell, 32.09 Å³ per atom, 5.54 g/cm³", "Neighbours: Bi has 3 S (1 at 2.62 and 2 at 2.75 Å) and 4 Br (2 at 3.05 and 2 at 3.61 Å). S has 3 Bi (1 at 2.62 and 2 at 2.75 Å). Br has 4 Bi (2 at 3.05 and 2 at 3.61 Å, the nearest two 84° apart). The shortest Bi–Bi distance is 3.95 Å.", "The strongest bonds, judged by their lengths, form chains, and the shortest contact between those is S–Br at 3.56 Å.", "DFT ends in this structure from a learned potential's guess, which lay near the starting structure.", "Formation energy: −0.548 eV per atom, from rhombohedral Bi (space group R-3m), orthorhombic S₈ (space group Fddd) and solid Br₂ (space group Cmce).", "Magnetism: no moments survive from a start with parallel spins.", "Band gap (PBE): 1.84 eV, indirect, from a point near k = (0, 0, 0.22) to Γ. At their nearest, the two edges' k-points lie 0.12 Å⁻¹ apart. The least direct gap is 1.86 eV, at Γ. Spin–orbit coupling, which is left out, may narrow this gap. In our tests on 266 insulators with bismuth, pooled over methods from PBE and r²SCAN to hybrids and G₀W₀, it took 0.45 eV off the gap in the median, and up to 1.7. Here k is in the reciprocal axes of the conventional cell."]}, "run_times": {"this_calculation": ["VASP, PBE single point (12 atoms, 16 k-points, spin-polarised, light settings): 32 s on 16 vCPUs (Intel Xeon).", "The learned potential PET-OMat, finite-difference Hessian to precondition DFT's relaxation, 3 runs (12 atoms): 12 to 17 s each on 4 vCPUs (AMD EPYC), summing to 42 s.", "VASP, PBE relaxation, 3 runs (12 atoms): from 2.1 min (60 k-points, 3 steps) to 3.1 min (16 k-points, 10 steps) on 16 vCPUs, summing to 8.1 min.", "VASP, PBE single point with band energies (12 atoms, 24 k-points, bands at 94 k-points): 2.4 min on 16 vCPUs (Intel Xeon).", "Together these used 3.0 vCPU-hours."]}}